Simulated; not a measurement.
{"step": "CH3CH2OH* → CH2CH2OH* + H*", "covered_by": "CH2CHCH2*, 3 in the cell, or 2.7 a nm²", "face": "Mo(110)", "about": "Part of a network of reactions for the thermal atomic layer deposition of Mo on itself. The slab was cut from the crystal at rev-vdW-DF2's lattice (a = 3.149 Å), and is 6.7 Å thick, with its lowest 50% of atoms held. In rev-vdW-DF2's tests of this slab with Cl, CO and an adatom, a finer k-mesh than the energies' moved an energy of adsorption by up to 0.03 eV (1.5%), a wider cell (where the site was the same) by 0.02 eV (0.8%), and more held layers by 0.02 eV (0.9%), where the percentages are of those energies' mean size. ", "method": "Plane-wave PAW DFT in our DFT code. rev-vdW-DF2 made the structures and vibrations, from starts that learned potentials proposed, and r²SCAN+rVV10, optB88-vdW and RPBE are single points on those structures. optB88-vdW is close kin to rev-vdW-DF2, so their agreement shows little. RPBE has no dispersion, so it binds large fragments too weakly, to the slab and to each other. A star marks what is adsorbed. Energies are electronic, with no zero-point energy unless they say so. PET-MAD ran with D3 dispersion. The slab is Mo64, with its lowest 32 atoms held, in a cell of 1.12 nm² by 25 Å, with a dipole correction. Its k-mesh is 2×2 shifted for structures and 3×3 for energies, which are extrapolated from a Gaussian smearing of 0.2 eV. Each energy had a search for lower electronic states. rev-vdW-DF2's also tested for a magnet, and the other methods have spin only where it found one. In a bond or a structure the slab's atoms are marked (s) and the layer's (l), and z is from the slab's highest atom under the layer alone. Atoms count as bonded within 1.22 times the sum of their covalent radii plus 0.1 Å, and hollows of different stacking aren't told apart. Wavenumbers are with the slab held still, so by the reduced mass the stretch of a bond to one of its atoms is too low, by up to about half where that atom is much the lighter. The layer is held still too, so the stretch of a heavy atom's bond to one of its light atoms can be several times too low. The layer's copies are spectators, and whatever the equation names is added to them. Every structure has that same count, which stay whole on the slab but are arranged anew, and its energy is taken against the layer alone, as its own search arranged it, which needn't be the lowest way. What is added can squeeze the spectators into the rest of a small cell, which can cost more than on a wide face at this coverage. Only a metal atom that is added, bare or in a complex, may bond to spectators, and not if one of its ligands is their like. Any other bond to one counts as another species, and so as another step. Whether such a layer would form, or last at a process's temperature, isn't tested here. Each reactant and product is at its lowest found, in a cell of its own with the whole layer.", "the_layer_alone_in_rev-vdW-DF2": {"copies_by_their_bonds": {"C to 1 Mo; C to 2 Mo; C to 3 Mo; H to 1 Mo (×2)": 2, "C to 1 Mo; C to 3 Mo (×2); H to 1 Mo (×2)": 1}}, "search": "The learned potential PET-MAD began 18 scans and 40 guesses with the bonds half made, tried tops in 64 further arrangements of the spectators, and refined the lowest. DFT tried 3 of its lowest paths, and a lower one may exist. Moves between sites, of the spectators too, are taken to be faster than the step.", "known_errors": ["Against 15 barriers of small molecules on Ru, Rh, Ir and NiAl, derived from measurements (three are those of functionals that match molecular beams, one of them RPBE), the mean absolute error was 0.41 eV (46% of the mean size) in rev-vdW-DF2, 0.50 (55%) in r²SCAN+rVV10, 0.35 (39%) in optB88-vdW and 0.16 (18%) in RPBE. On average rev-vdW-DF2 put the 7 from the gas 0.56 eV (77%) too low, the 5 splittings on the surface 0.29 eV (31%) too low and the 3 recombinations 0.28 eV (22%) too high. In rev-vdW-DF2, 29 differences between them of over 0.2 eV (0.87 on average) were 58% off, and 86% had the right sign. So rev-vdW-DF2 missed our pass mark (0.2 eV and 25%, with differences under 50% off and 85% right in sign). RPBE met it. Trends between faces are barely tested. No measured case had a halogen, a precursor or a large ligand, or was on Mo or a silicide.", "That check is of clean faces. Among spectators only two values were checked, water's binding among O on Ru and CO's barrier to burning among O on Rh (with 0.44 of a layer, against the measured 0.5), and the mean absolute error was 0.18 eV (20% of the mean size) in rev-vdW-DF2, 0.33 (37%) in r²SCAN+rVV10, 0.18 (21%) in optB88-vdW and 0.27 (30%) in RPBE. These are too few for a pass.", "A lower arrangement may exist. A fragment that is no step's reactant has seldom had such a start.", "Of 161 random states and tops on covered faces, a search twice as long from another seed found one lower by over 0.1 eV for 29 (18%), by 1.12 eV at most, and only a higher one for 25. It found one for 1 of the 2 that had none.", "In 14 random cases with no spin in the narrower cells, VASP's r²SCAN+rVV10 gave the saddles' heights over their two ends within 0.008 eV of this program's on average (1.0% of their mean size), and 0.04 eV at worst."], "outcome": "The top is a saddle that was converged on DFT's forces, with a negative curvature along its mode. DFT relaxations from its two sides gave the structures before and after it. Those could stop at 0.05 eV/Å, so either may be a shelf and no true minimum.", "top_above_the_reactants_eV": {"covered": {"rev-vdW-DF2": 0.69, "r²SCAN+rVV10": 0.69, "optB88-vdW": 0.77, "RPBE": 0.96, "range": "0.27 eV, 35% of their mean size (0.08 eV without RPBE)"}, "clean": {"rev-vdW-DF2": 0.63, "r²SCAN+rVV10": 0.64, "optB88-vdW": 0.71, "RPBE": 0.92}}, "top_above_the_free_molecule_eV": {"covered": {"rev-vdW-DF2": 0.02, "r²SCAN+rVV10": -0.1, "optB88-vdW": 0.0, "RPBE": 1.18, "range": "1.28 eV, 394% of their mean size (0.12 eV without RPBE)", "signs": "differ, but only by RPBE's"}, "clean": {"rev-vdW-DF2": -0.29, "r²SCAN+rVV10": -0.44, "optB88-vdW": -0.25, "RPBE": 0.78}}, "top_above_the_products_eV": {"covered": {"rev-vdW-DF2": 1.05, "r²SCAN+rVV10": 1.2, "optB88-vdW": 1.05, "RPBE": 0.89, "range": "0.31 eV, 30% of their mean size (0.15 eV without RPBE)"}, "clean": {"rev-vdW-DF2": 1.19, "r²SCAN+rVV10": 1.3, "optB88-vdW": 1.19, "RPBE": 1.1}}, "reaction_energy_eV": {"covered": {"rev-vdW-DF2": -0.36, "r²SCAN+rVV10": -0.51, "optB88-vdW": -0.28, "RPBE": 0.07, "range": "0.58 eV, 190% of their mean size (0.23 eV without RPBE)", "signs": "differ, but only by RPBE's"}, "clean": {"rev-vdW-DF2": -0.55, "r²SCAN+rVV10": -0.67, "optB88-vdW": -0.47, "RPBE": -0.18}}, "rise_of_the_top_from_the_clean_face_eV": {"rev-vdW-DF2": 0.31, "r²SCAN+rVV10": 0.34, "optB88-vdW": 0.25, "RPBE": 0.4, "range": "0.15 eV, 46% of their mean size (0.09 eV without RPBE)", "signs": "agree"}, "rates": {"about": "By transition-state theory, at kT/h over the highest in free energy of the top and the two sides, with no tunnelling, diffusion or count of equivalent paths. Where two fragments meet, a constant is per site, and is to be multiplied by both coverages. The adsorbate's atoms vibrate harmonically on a rigid slab, with imaginary modes and those under 50 cm⁻¹ raised to that, which understates the entropy of what is loosely bound. They leave out the layer's own vibrations and the entropy of its arrangements.", "°C": [200, 300, 400], "forward": {"rev-vdW-DF2_zero_point_change_to_the_top_eV": -0.17, "rev-vdW-DF2_prefactor_over_the_top_at_300_°C_per_s": "1.4e+12", "log10_rate_constant_per_s": {"rev-vdW-DF2": [6.5, 7.5, 8.3], "r²SCAN+rVV10": [6.5, 7.5, 8.3], "optB88-vdW": [5.7, 6.9, 7.7], "RPBE": [3.7, 5.2, 6.3], "range": [2.8, 2.3, 2.0], "range_without_RPBE": [0.8, 0.6, 0.6]}}, "backward": {"rev-vdW-DF2_zero_point_change_to_the_top_eV": 0.0, "rev-vdW-DF2_prefactor_over_the_top_at_300_°C_per_s": "1.8e+13", "log10_rate_constant_per_s": {"rev-vdW-DF2": [2.1, 4.1, 5.5], "r²SCAN+rVV10": [0.5, 2.8, 4.4], "optB88-vdW": [2.0, 4.1, 5.5], "RPBE": [3.8, 5.5, 6.7], "range": [3.3, 2.7, 2.3], "range_without_RPBE": [1.6, 1.3, 1.1]}}, "from_the_gas": {"about": "Of an ideal gas that is trapped at every collision, and then either leaves or takes this step, on 15 sites a nm². It assumes a free way to where the path begins, which may be a ready hole in the layer, so the real chance may be orders of magnitude lower.", "collisions_per_site_and_s_at_10_Pa": [12000.0, 11000.0, 10000.0], "log10_chance_per_collision_if_the_way_in_is_free": {"rev-vdW-DF2": [-3.8, -3.8, -3.8], "r²SCAN+rVV10": [-2.5, -2.8, -3.0], "optB88-vdW": [-3.6, -3.7, -3.7], "RPBE": [-16.1, -14.0, -12.5], "range": [13.6, 11.2, 9.5], "range_without_RPBE": [1.3, 1.0, 0.8]}}}, "in_rev-vdW-DF2": {"apart": {"CH3CH2OH*": "O to 1 Mo", "CH2CH2OH*": "C to 2 Mo; O to 1 Mo", "H*": "H to 3 Mo"}, "along_the_path": {"before": {"eV_against_the_top_on_the_structures_mesh": -0.69, "parting_C1–H4_Å": 1.1, "bonded": "O to 1 Mo"}, "top": {"eV_against_the_top_on_the_structures_mesh": 0.0, "parting_C1–H4_Å": 1.47, "bonded": "C to 1 Mo; H to 1 Mo; O to 1 Mo"}, "after": {"eV_against_the_top_on_the_structures_mesh": -0.94, "parting_C1–H4_Å": 2.53, "bonded": "C to 1 Mo; H to 3 Mo; O to 1 Mo"}}, "at_the_top": {"bonds_to_the_slab_Å": {"C1–Mo(s)": [2.45], "H4–Mo(s)": [1.83], "O8–Mo(s)": [2.3]}, "own_bonds_Å": {"C1–H2": 1.1, "C1–H3": 1.1, "C1–C5": 1.5, "C5–H6": 1.11, "C5–H7": 1.1, "C5–O8": 1.46, "O8–H9": 0.98}, "bader_charge_e": -0.39, "bader_charges_e": {"C1": -0.2, "H2": 0.01, "H3": 0.01, "H4": -0.14, "C5": 0.44, "H6": -0.0, "H7": 0.01, "O8": -1.09, "H9": 0.56}, "work_function_eV": {"the_layer_alone": 3.64, "with_it": 3.24}, "wavenumbers_cm-1": "1092i 103 119 148 177 245 294 371 458 571 713 850 905 1007 1070 1096 1216 1227 1366 1377 1430 1669 2887 2912 2932 2966 3494", "to_the_nearest_spectators_Å": ["H6–H(l) 2.05", "H2–H(l) 2.21", "O8–H(l) 2.60"], "structure_Å": "C1 0.00 0.00 2.40; H2 0.06 1.10 2.41; H3 0.83 -0.36 3.02; H4 0.30 -1.03 1.40; C5 -1.30 -0.49 2.98; H6 -1.35 -1.59 2.90; H7 -1.42 -0.21 4.04; O8 -2.42 0.08 2.24; H9 -3.21 -0.49 2.37; Mo(s) 0.17 0.09 -0.04; Mo(s) -2.52 0.11 -0.05; H(l) -2.48 -3.21 2.33; H(l) -1.08 2.97 2.09; H(l) -4.41 1.75 2.43"}}, "notes": ["In RPBE the reactant lies above the free molecule at this structure, so barriers and rates from that state mean little there."], "doubts": ["The barrier to getting through the layer from the gas has no estimate here, and may be what limits this step."], "run_times": ["a search for a fragment's layers with the learned potential PET-MAD (128 atoms): 2,305 s on 16 vCPUs (AMD EPYC).", "anneals by molecular dynamics, and relaxations with a learned potential, and not DFT (88 atoms): 115 s on one shared H100.", "relaxations with a learned potential, and not DFT (88 atoms): 1 s on one shared H100.", "rev-vdW-DF2 relaxation of a slab in our DFT code, 4 runs (88 atoms): 65 to 91 s each on 16 vCPUs (AMD EPYC).", "rev-vdW-DF2 single point on a slab in our DFT code, with a search for lower electronic states, 3 runs (88 to 97 atoms): 36 to 619 s each on 16 vCPUs (AMD EPYC, Intel Xeon).", "a search for a fragment's poses with the learned potential PET-MAD (73 atoms): 307 s on 16 vCPUs (AMD EPYC).", "a search for a step's saddles with the learned potential PET-MAD, 2 runs (73 to 97 atoms): 864 to 1,552 s each on 16 vCPUs (AMD EPYC, Intel Xeon).", "a search for a fragment's poses among spectators with the learned potential PET-MAD (97 atoms): 497 s on 16 vCPUs (AMD EPYC).", "rev-vdW-DF2 search for a saddle and its ends in our DFT code, with the learned potential PET-MAD choosing the steps (97 atoms): 2,505 s on 16 vCPUs (Intel Xeon).", "r²SCAN+rVV10 single point on a slab in our DFT code, with a search for lower electronic states, 2 runs (88 to 97 atoms): 168 to 230 s each on 16 vCPUs (AMD EPYC).", "optB88-vdW single point on a slab in our DFT code, with a search for lower electronic states, 2 runs (88 to 97 atoms): 41 to 68 s each on 16 vCPUs (AMD EPYC).", "RPBE single point on a slab in our DFT code, with a search for lower electronic states, 2 runs (88 to 97 atoms): 42 to 53 s each on 16 vCPUs (AMD EPYC).", "rev-vdW-DF2 force constants of an adsorbate by finite differences in our DFT code, 2 runs (97 atoms): 485 to 948 s each on 16 vCPUs (Intel Xeon)."]}